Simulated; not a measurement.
{"formula": "TlCuHfSe3", "space_group": "Cmcm", "property": "band gap", "method": {"name": "HSE06, without phonons or spin–orbit coupling, but for the values that name the coupling", "program": "dft", "known_error": "In our tests on nine compounds of Cu with an early transition metal, HSE06 was usually too wide, by 0.3 eV on average, and in two such oxides of Ag it was within 0.25."}, "notes": ["The change that spin–orbit coupling makes to the gap is from HSE06 made self-consistent with it.", "Coordinates of k are in the reciprocal axes of the conventional cell."], "values": {"band_gap_eV": 1.25, "gap_type": "indirect", "valence_top_at": "zone-boundary point k = (0, 1, 0)", "conduction_bottom_at": "Γ", "least_direct_gap_eV": 1.29, "least_direct_gap_at": "Γ", "band_gap_with_spin_orbit_eV": 1.19, "least_direct_gap_with_spin_orbit_eV": 1.24}, "structure": {"cell": {"a": 3.848, "b": 14.698, "c": 10.142}, "sites": [["Tl", "4c", 0, 0.2516, 0.25], ["Cu", "4c", 0, 0.5375, 0.25], ["Hf", "4a", 0, 0, 0], ["Se", "4c", 0, 0.9355, 0.25], ["Se", "8f", 0, 0.3758, 0.549]], "relaxed_in": "r²SCAN", "starting_structure": "a calculated one from the Materials Project"}, "ground_state": {"method": "r²SCAN", "program": "dft", "energy_above_hull_meV_per_atom": 0, "band_gap_eV": 0.71, "band_gap_with_spin_orbit_eV": 0.68, "magnetic_order": "none"}, "run_times": {"this_property": ["HSE06 single point with band energies (12 atoms, 81 k-points, bands at 6 k-points): 48 s on 16 vCPUs (AMD EPYC).", "HSE06 single point (12 atoms, 20 k-points): 19 s on 16 vCPUs (AMD EPYC).", "HSE06+SOC single point (12 atoms, 20 k-points): 2.0 min on 16 vCPUs (AMD EPYC).", "Together these used 51 vCPU-minutes."]}}